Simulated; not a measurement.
{"what": "The least recoil energy that knocks WCl off a surface, as in sputtering and in the ion step of plasma atomic layer etching", "surface": "bare W(110), then modified (added Cl: 9 in the cell, or 10.6 per nm²)", "kick": "It's given to the group WCl, led by its W, along the outward normal. All its atoms get the same velocity, whereas a real collision usually hits one. Of a recoil of the W alone, only 84% would be the motion of the group as a whole, so its threshold could be quite different.", "series": "Other records change the material, its ending, the modifier, its coverage, the kicked atoms or the angle.", "method": "Born–Oppenheimer molecular dynamics in plane-wave PAW DFT, with r²SCAN in VASP, a cutoff of 400 eV and no dipole correction. It has a shifted 2×2 mesh, Gaussian smearing of 0.2 eV, whose free energy it follows, and the PAW files Cl and W.", "search": "The kicked atoms are given one common velocity, and the rest start still, at 0 K. Velocity Verlet moves them on VASP's forces, with no thermostat and a time step that keeps each move under about 0.1 Å. As bonds stretch, the electrons are solved again from spin-polarised starts, and a lower state is taken. A trial near the threshold then goes back to about where that state became the lower. The energy that it still gains is added to the outward motion of the kicked atoms and their ligands. A trial ends once the leading atom has turned back, or has come clear, with whatever it carries, by 2.5 Å more than the covalent radii's sum and at least 4 Å, or by 0.8 Å less once it's over the whole slab and pulled by under 0.2 eV/Å. One that does neither in 1.6 ps or 700 steps, or that nears the slab's next image, counts as not leaving. One that is clear counts as leaving if it has energy to spare. That is its kinetic energy along the normal, less the binding that remains and the numerical drift of the total energy, of which a hot molecule, or one with atoms that weren't kicked, is charged only its rise's share. The binding comes from the slab and the fragment calculated apart, each neutral and as it stands. Kicks are tried until one that takes it off and one that doesn't lie within 6%. That assumes that a stronger kick never does less, which can fail where the atom runs into others or can take them with it. Where that seemed likely, a weaker kick was tried too.", "limits": "This is one site and one direction, and counts only the first flight. What leaves is taken to be neutral, and the electrons stay in their lowest state that was found. Their total spin is free to change, which a real flight may be too quick for, and would then cost more. There are no vibrations, which would spread the threshold, and no spin–orbit coupling, which would lower it for a heavy open-shell atom. It isn't the ion energy at which sputtering begins, since an ion passes on only part of its energy, and that has to be turned outwards.", "check_against_measurements": "Three thresholds in r²SCAN were checked against electron-beam damage. A threshold's largest part is the energy to free an atom, which was checked by 24 elements' cohesive energies, without zero-point or spin–orbit terms. In r²SCAN those are a mean of 0.36 eV (6%) off, and the differences between elements 0.51 eV (25%), of which 94% have the right sign. The three thresholds meet the marks that were set beforehand, but those differences miss theirs, of 20%, so a comparison between elemental solids is rough. W's own cohesive energy is 8.06 eV, 9.4% under the measured one (Kittel, 2005). Its bonds to other elements weren't checked.", "slab": "W₆₀Cl₉, over 85 Å². The slab was cut from the bulk crystal, with 5 atomic layers. The lowest 2 are held at the bulk's places. The modified layer is the lowest, in r²SCAN+rVV10 in our DFT code, of those that learned potentials proposed after 11,817 trial structures. A plasma leaves a layer that is less ordered, and often thicker. Its lattice is r²SCAN+rVV10's, from our DFT code. Its free atoms were relaxed in r²SCAN in VASP, to a largest force of 0.02 eV/Å.", "threshold_in_r²SCAN": {"eV": 10.6, "between_eV": [10.29, 10.86], "found": "as the middle of those two kicks, to within 2.7%", "the_W_leaves_just_above_it_as": "WCl", "ratio_to_the_frozen_removal_energy": 1.26}, "the_kicked_atoms": {"about": "In r²SCAN, before the kick. Bonds are judged by distance, up to 1.25 times the covalent radii's sum, but none is counted between a compound's cations, and only one for an H on a non-metal. Bader's charges scatter by about 0.1 e between like atoms.", "kicked_mass_Da": 219.3, "depth_of_the_W_under_the_highest_atom_Å": 2.38, "bonds_to_the_rest_Å": {"W–W": [2.71, 2.71, 2.74, 2.74, 2.74, 2.74, 3.15, 3.15, 3.16, 3.16]}, "bonds_within_the_group_Å": {"W–Cl": [2.38]}, "in_the_way": "Going straight, a kicked W would pass 2.95 Å from Cl 68. They're 3.47 Å apart at rest, and their covalent radii sum to 2.64.", "Bader_charges_e": {"the_kicked_W": 0.35, "the_whole_group": -0.21, "mean_of_the_atoms_that_hold_it": {"W": 0.22}}}, "frozen_removal_energy": {"about": "The energy to take the kicked atoms far away with every atom frozen, theirs and the slab's, as single points on the r²SCAN structure. The slab and the free atoms are each neutral, and each the lowest that a few starting spins led to. The other methods start from r²SCAN's electronic states, and only rVV10 has long-range dispersion. Nothing relaxes, so it's more than a desorption energy.", "eV": {"r²SCAN": 8.42, "r²SCAN+rVV10": 9.06, "PBEsol": 9.76, "RPBE": 7.37}, "the_methods": "agree that it costs energy", "spread_eV": 2.39, "spread_%_of_r²SCAN's": 28.3, "moments_in_r²SCAN_μB": {"free WCl": 5, "the slab that is left": 0.02}}, "trials_in_r²SCAN": [{"kick_eV": 8.746, "outcome": "the W turned back", "after_fs": 284, "steps_calculated": 72, "highest_rise_of_the_group's_centre_Å": 2.88, "gained_by_changes_of_spin_state_eV": 0.04, "drift_of_the_total_energy_%_of_the_kick": -0.1}, {"kick_eV": 9.757, "outcome": "the W turned back", "after_fs": 519, "steps_calculated": 127, "highest_rise_of_the_group's_centre_Å": 4.31, "gained_by_changes_of_spin_state_eV": 0.03, "drift_of_the_total_energy_%_of_the_kick": -0.1}, {"kick_eV": 10.29, "outcome": "the W turned back", "after_fs": 440, "steps_calculated": 110, "highest_rise_of_the_group's_centre_Å": 4.62, "gained_by_changes_of_spin_state_eV": 0.02, "drift_of_the_total_energy_%_of_the_kick": -0.6}, {"kick_eV": 10.86, "outcome": "WCl leaves", "after_fs": 387, "steps_calculated": 99, "highest_rise_of_the_group's_centre_Å": 5.46, "kinetic_energy_along_the_normal_eV": 0.31, "binding_that_remains_eV": 0.04, "spare_eV": 0.29, "gained_by_changes_of_spin_state_eV": 0.01, "drift_of_the_total_energy_%_of_the_kick": -0.2}, {"kick_eV": 11.46, "outcome": "WCl leaves", "after_fs": 334, "steps_calculated": 84, "highest_rise_of_the_group's_centre_Å": 5.79, "kinetic_energy_along_the_normal_eV": 1.6, "binding_that_remains_eV": 0.06, "spare_eV": 1.57, "gained_by_changes_of_spin_state_eV": 0.01, "drift_of_the_total_energy_%_of_the_kick": -0.3}, {"kick_eV": 12.09, "outcome": "WCl₃ leaves", "after_fs": 342, "steps_calculated": 88, "highest_rise_of_the_group's_centre_Å": 5.41, "kinetic_energy_along_the_normal_eV": 0.62, "binding_that_remains_eV": 0.19, "spare_eV": 0.44, "gained_by_changes_of_spin_state_eV": 0.01, "drift_of_the_total_energy_%_of_the_kick": -0.2}], "the_slowest_flight_that_left": {"about": "In r²SCAN, after the kick of 10.86 eV. The rise, the kinetic energy and the pull are along the normal, for the centre of mass of the kicked atoms with any ligands that hung on them, less any that have broken away. Their moment is that within the PAW spheres, which hold only part of it.", "columns": ["fs", "rise_Å", "kinetic_energy_eV", "the_cell's_potential_energy_eV", "pull_back_eV_per_Å", "moment_μB"], "rows": [[16.95, 0.51, 9.88, 0.97, 2.84, 0.0], [35.48, 1.04, 8.35, 2.36, 3.49, 0.0], [55.93, 1.56, 6.24, 4.32, 4.32, 1.18], [77.99, 2.03, 4.29, 6.04, 3.5, 2.45], [106.0, 2.52, 2.89, 7.34, 2.46, 3.21], [141.72, 3.03, 1.8, 7.68, 1.51, 3.11], [181.91, 3.52, 1.91, 8.15, -1.42, 2.73], [217.63, 4.01, 2.11, 8.12, 0.68, 3.3], [257.82, 4.51, 1.49, 8.28, 1.59, 3.51], [311.41, 5.02, 0.6, 9.37, 1.59, 3.66]], "hardest_pull_eV_per_Å": 4.52, "at_a_rise_of_Å": 1.38, "as_WCl_comes_clear": {"angle_from_the_normal_deg": 0, "kinetic_energy_of_its_sideways_motion_eV": 0.0, "kinetic_energy_of_its_rotation_and_vibration_eV": 0.02, "kinetic_energy_of_the_slab_eV": 1.05, "largest_move_of_an_atom_of_the_slab_Å": 0.82}}, "tests_of_the_method": {"The frozen removal energy in r²SCAN on a shifted 4×4 mesh": {"eV": 8.36, "difference_eV": -0.06, "difference_%": -0.8}}, "structure": {"about": "In Å, with atoms counted from 0.", "cell": [[10.485, 0.0, 0.0], [-3.813, 8.088, 0.0], [0.0, 0.0, 25.3]], "symbols": ["W", "W", "W", "W", "W", "W", "W", "W", "W", "W", "W", "W", "W", "W", "W", "W", "W", "W", "W", "W", "W", "W", "W", "W", "W", "W", "W", "W", "W", "W", "W", "W", "W", "W", "W", "W", "W", "W", "W", "W", "W", "W", "W", "W", "W", "W", "W", "W", "W", "W", "W", "W", "W", "W", "W", "W", "W", "W", "W", "W", "Cl", "Cl", "Cl", "Cl", "Cl", "Cl", "Cl", "Cl", "Cl"], "positions": [[-0.477, 4.718, 2.0], [0.0, 7.414, 2.0], [1.43, 0.674, 2.0], [1.906, 3.37, 2.0], [2.383, 6.066, 2.0], [4.289, 2.022, 2.0], [4.766, 4.718, 2.0], [5.242, 7.414, 2.0], [6.672, 0.674, 2.0], [7.149, 3.37, 2.0], [-2.86, 6.066, 2.0], [-0.953, 2.022, 2.0], [0.953, 5.392, 4.235], [5.242, 0.0, 4.235], [2.86, 1.348, 4.235], [3.336, 4.044, 4.235], [3.813, 6.74, 4.235], [5.719, 2.696, 4.235], [6.196, 5.392, 4.235], [0.0, 0.0, 4.235], [8.102, 1.348, 4.235], [-1.906, 4.044, 4.235], [-1.43, 6.74, 4.235], [0.477, 2.696, 4.235], [2.383, 6.066, 6.45], [6.672, 0.674, 6.478], [4.289, 2.022, 6.467], [4.766, 4.718, 6.48], [5.243, 7.414, 6.467], [7.149, 3.37, 6.45], [-2.859, 6.066, 6.478], [1.43, 0.674, 6.45], [-0.953, 2.022, 6.48], [-0.476, 4.718, 6.467], [0.0, 7.414, 6.48], [1.906, 3.37, 6.478], [3.817, 6.747, 8.71], [8.1, 1.351, 8.684], [5.715, 2.69, 8.71], [6.198, 5.389, 8.684], [-0.004, -0.006, 8.71], [-1.902, 4.051, 8.71], [-1.432, 6.743, 8.684], [2.864, 1.355, 8.71], [0.479, 2.693, 8.684], [0.949, 5.386, 8.71], [5.244, -0.003, 8.684], [3.334, 4.047, 8.684], [5.243, 7.414, 10.846], [-0.953, 2.022, 10.874], [7.149, 3.37, 10.91], [-2.86, 6.066, 10.897], [1.43, 0.674, 10.91], [-0.476, 4.718, 10.846], [0.0, 7.414, 10.874], [4.29, 2.022, 10.846], [1.906, 3.37, 10.897], [2.383, 6.066, 10.91], [6.672, 0.674, 10.897], [4.766, 4.718, 10.874], [-3.336, 3.37, 13.293], [5.89, 6.034, 12.739], [0.171, 3.338, 12.739], [3.642, 3.402, 12.739], [-1.124, 6.098, 12.739], [1.43, 0.674, 13.293], [2.383, 6.067, 13.293], [4.937, 0.642, 12.739], [8.408, 0.706, 12.739]], "held_atoms": [0, 1, 2, 3, 4, 5, 6, 7, 8, 9, 10, 11, 12, 13, 14, 15, 16, 17, 18, 19, 20, 21, 22, 23], "kicked_atoms": [50, 60], "direction_of_the_kick": [0, 0, 1], "moves_of_over_0.2_Å_by_the_end_of_the_trial_at_10.86_eV": {"W 50": [0.0, 0.0, 5.47], "W 52": [-0.19, -0.07, 0.16], "W 57": [0.19, 0.07, 0.16], "Cl 60": [0.0, 0.0, 5.38], "Cl 61": [0.36, -0.72, -0.18], "Cl 68": [-0.36, 0.72, -0.18]}}, "run_times": ["r²SCAN relaxation in VASP (69 atoms): 1,003 s on 32 vCPUs (AMD EPYC).", "single point in VASP (r²SCAN), 7 runs (65 to 69 atoms): 252 to 955 s each on 32 vCPUs (AMD EPYC, Intel Xeon).", "single points of a free atom or molecule in VASP, in several spin states (r²SCAN), 4 runs (2 to 4 atoms): 136 to 449 s each on 16 vCPUs (AMD EPYC, Intel Xeon).", "a leg of a r²SCAN trajectory in VASP, 22 runs (69 atoms): 1,509 to 9,503 s each on 32 vCPUs (AMD EPYC, Intel Xeon).", "single points in VASP (r²SCAN, r²SCAN+rVV10, PBEsol, RPBE), 2 runs (67 to 69 atoms): 279 to 371 s each on 32 vCPUs (AMD EPYC, Intel Xeon).", "single points of a free atom or molecule in VASP, in several spin states (r²SCAN, r²SCAN+rVV10, PBEsol, RPBE) (2 atoms): 212 s on 16 vCPUs (AMD EPYC).", "r²SCAN single point in VASP, with Bader's charges by critic2 (69 atoms): 433 s on 32 vCPUs (AMD EPYC)."]}